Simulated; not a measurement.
{"formula": "Bi3SbTe6", "space_group": "R-3m", "property": "a dopant's or impurity's charge states, levels and formation energy", "of": {"defect": "interstitial C"}, "series": ["Guests between the atoms in Bi3SbTe6 (R-3m)", "C between the atoms in different crystals"], "results": {"r²SCAN+rVV10": {"method": {"name": "r²SCAN+rVV10 supercell at one k-point, searched from several starting structures in PBEsol, corrected for its size, and set against HSE06's band edges, with the energies of the states that are stable or nearly so from a larger supercell of 120 atoms at four k-points", "program": "VASP 6.6.1 for the supercells and the alignment of the band edges, and our DFT code for the host's permittivities, gap in HSE06 and competing phases, with our own scripts for the search, the relaxations and the size correction", "known_error": "As it's run here, against 10 measured levels of interstitials (all in Si or Ge), this method was 0.08 eV off on average, or 7% of the gap (18% at worst), where guessing mid-gap is 27% off. Any that it didn't find in the gap (2) count as at its edge. That passed our mark. For impurities of all sorts it missed our pass mark in Ge, since it lacked over a fifth of the levels and it often mistook the change from one guest to another: 29 levels were 24% of the gap off on average, and mostly too high. The tests of the method as it's run here weren't blind: the calculation, and our rules for which values count, were refined after results on those cases had been seen, though nothing was fitted to them. Formation energies were checked only for 8 interstitial 3d metals in Si, and were 0.43 eV (16%) from measured ones on average, and mostly too low.", "formation_energies": "They are VASP's, all lowered by 0.01 eV, which is our DFT code's difference from it on single points at a charge of −2, each with its own elements. That is because VASP's PAW files here are lighter."}, "values": {"host_band_gap_in_HSE06_eV": 0.7, "stable_charges": [4, 1, 0, -2], "further_charges_may_be_stable": true, "transition_levels": [{"charges": "+4/+1", "above_valence_band_eV": 0.14, "below_conduction_band_eV": 0.55}, {"charges": "+1/0", "above_valence_band_eV": 0.16, "below_conduction_band_eV": 0.54}, {"charges": "0/-2", "above_valence_band_eV": 0.25, "below_conduction_band_eV": 0.45}], "formation_energy_with_fermi_level_at_valence_band_top_eV": {"+4": 3.7, "+3": 3.85, "+2": 4.07, "+1": 4.14, "0": 4.3, "-1": 4.74, "-2": 4.8}, "formation_energy_with_fermi_level_in_mid_gap_eV": 4.1, "growth_for_these_energies": {"favours_the_defect": "most", "chemical_potentials_from_elements_at_0_K_eV": {"C": 0.0}, "in_equilibrium_with": ["elemental C"]}, "unpaired_electrons": {"+4": 0, "+1": 1, "0": null, "-2": 0}, "capture_of_a_carrier": {"check_of_the_relaxation_energy": {"method": "r²SCAN+rVV10 in VASP, on its own structures, corrected for each cell's size", "in_the_first_supercell_at_one_k_point_eV": 0.14, "in_120_atoms_with_four_k_points_eV": 0.14}, "charge_before": -1, "captures": "hole", "zero_phonon_line_eV": 0.44, "relaxation_energy_eV": 0.14, "mean_phonon_energy_meV": 27, "huang_rhys_factor": null, "classical_barrier_to_nonradiative_capture_eV": 0.15, "emission_peak_if_radiative_eV": 0.29, "emission_width_at_300_K_eV": 0.21}}, "bader_charges": {"method": "Bader's partition of r²SCAN+rVV10's density in our DFT code, on VASP's structures and spins, in units of e. They are usually much smaller than formal charges.", "by_the_cell's_charge": {"+4": {"guest": -1.0, "nearest_neighbours": [{"element": "Sb", "count": 1, "mean_charge": 0.74, "in_the_perfect_crystal": 0.58}, {"element": "Te", "count": 3, "mean_charge": -0.07, "in_the_perfect_crystal": -0.6}]}, "+1": {"guest": -1.09, "nearest_neighbours": [{"element": "Sb", "count": 1, "mean_charge": 0.81, "in_the_perfect_crystal": 0.58}, {"element": "Te", "count": 2, "mean_charge": 0.17, "in_the_perfect_crystal": -0.39}]}, "0": {"guest": -1.17, "nearest_neighbours": [{"element": "Bi", "count": 3, "mean_charge": 0.89, "in_the_perfect_crystal": 0.75}, {"element": "Te", "count": 1, "mean_charge": 0.3, "in_the_perfect_crystal": -0.43}]}, "−2": {"guest": -1.28, "nearest_neighbours": [{"element": "Bi", "count": 2, "mean_charge": 0.86, "in_the_perfect_crystal": 0.75}, {"element": "Sb", "count": 1, "mean_charge": 0.77, "in_the_perfect_crystal": 0.58}, {"element": "Te", "count": 1, "mean_charge": -0.07, "in_the_perfect_crystal": -0.6}]}}}, "second_code": {"method": "Our DFT code repeated the stable states in r²SCAN+rVV10 as single points on VASP's structures and spins, with its own PAW files and its own energies of the elements. It then searched each for a lower electronic state, with the spin free and the atoms held. The structures, the band edges, any change in a larger supercell and any hydrogen-like estimate are taken from the first calculation, so those aren't checked.", "levels_above_valence_band": {"(+4/+1)": {"VASP_eV": 0.14, "dft_eV": 0.16, "difference_as_percent_of_the_gap": 1.6}, "(+1/0)": {"VASP_eV": 0.16, "dft_eV": 0.18, "difference_as_percent_of_the_gap": 2.9}, "(0/−2)": {"VASP_eV": 0.25, "dft_eV": 0.24, "difference_as_percent_of_the_gap": -1.3}}, "formation_energy_from_the_elements_in_mid_gap": {"VASP_eV": 4.11, "dft_eV": 4.1, "difference_as_percent": -0.2}, "search_by_charge": {"+4": "It found no state more than 0.05 eV lower.", "+1": "It found no state more than 0.05 eV lower.", "0": "It found no state more than 0.05 eV lower.", "−2": "It found no state more than 0.05 eV lower."}}, "g0w0": {"method": "Our DFT code ran G₀W₀ from r²SCAN, without spin–orbit coupling, on the host's own cell, with a k-mesh of 2×2×2, and on the defect's closed shells, with the supercell's 60 sites and one k-point. A closed shell's quasiparticle gives the level with the atoms held, and our own code corrects that for the cell's size, taking its charge as a point. VASP's energy of the relaxation that follows is added where an electron leaves, and subtracted where one arrives. A level that takes several electrons at once is the mean of its steps. These levels weren't converged in the cell's size or checked against measurements, and a d or f level can depend strongly on the functional from which G₀W₀ starts.", "host's_gap_eV": 0.68, "levels": {"(+4/+1)": {"r²SCAN+rVV10's_level_as_percent_of_HSE06's_gap": 21, "G₀W₀'s_level_above_its_valence_band_eV": 0.16, "as_percent_of_its_gap": 23, "steps": [{"from_charge": 4, "to_charge": 3, "G₀W₀'s_level_with_the_atoms_held_eV": 0.5, "r²SCAN+rVV10's_relaxation_energy_eV": 0.19, "change_in_a_larger_supercell_eV": -0.14}, {"from_charge": 2, "to_charge": 3, "G₀W₀'s_level_with_the_atoms_held_eV": -0.07, "r²SCAN+rVV10's_relaxation_energy_eV": 0.28, "change_in_a_larger_supercell_eV": -0.01}, {"from_charge": 2, "to_charge": 1, "r²SCAN+rVV10's_relaxation_energy_eV": 0.52, "change_in_a_larger_supercell_eV": -0.09}]}}}}, "HSE06": {"method": {"name": "HSE06 supercell at one k-point, with the atoms relaxed from where r²SCAN+rVV10 left them after a search in PBEsol, and corrected for its size, with r²SCAN+rVV10's changes of energy in a larger supercell of 120 atoms at four k-points", "program": "Our DFT code, after the semilocal runs in VASP 6.6.1, with our own scripts for the search, the relaxations and the size correction", "known_error": "As it's run here, against 9 measured levels of interstitials (all in Si or Ge), this method was 0.13 eV off on average, or 12% of the gap (28% at worst), where guessing mid-gap is 26% off. Any that it didn't find in the gap (2) count as at its edge. That missed our pass mark, since it lacked over a fifth of the levels. It gave no value for 1 more. For impurities of all sorts it missed our pass mark in Ge, since it lacked over a fifth of the levels and it often mistook the change from one guest to another: 30 levels were 24% of the gap off on average, and mostly too high. The tests of the method as it's run here weren't blind: the calculation, and our rules for which values count, were refined after results on those cases had been seen, though nothing was fitted to them."}, "values": {"host_band_gap_eV": 0.72, "stable_charges": [4, 1, -2], "further_charges_may_be_stable": true, "transition_levels": [{"charges": "+4/+1", "above_valence_band_eV": 0.23, "below_conduction_band_eV": 0.49}, {"charges": "+1/-2", "above_valence_band_eV": 0.25, "below_conduction_band_eV": 0.47}]}}, "DD-RSH-CAM": {"method": {"name": "DD-RSH-CAM supercell at one k-point, with the atoms relaxed from where r²SCAN+rVV10 left them after a search in PBEsol, and corrected for its size, with r²SCAN+rVV10's changes of energy in a larger supercell of 120 atoms at four k-points", "program": "Our DFT code, after the semilocal runs in VASP 6.6.1, with our own scripts for the search, the relaxations and the size correction", "known_error": "As it's run here, against 9 measured levels of interstitials (all in Si or Ge), this method was 0.23 eV off on average, or 20% of the gap (54% at worst), and mostly too high, where guessing mid-gap is 26% off. Any that it didn't find in the gap (2) count as at its edge. That missed our pass mark, since it lacked over a fifth of the levels. It gave no value for 1 more. For impurities of all sorts it missed our pass mark in Ge, since it lacked over a fifth of the levels and it often mistook the change from one guest to another: 30 levels were 23% of the gap off on average, and mostly too high. The tests of the method as it's run here weren't blind: the calculation, and our rules for which values count, were refined after results on those cases had been seen, though nothing was fitted to them."}, "values": {"host_band_gap_eV": 0.56, "stable_charges": [4, 1, -2], "further_charges_may_be_stable": true, "transition_levels": [{"charges": "+4/+1", "above_valence_band_eV": 0.07, "below_conduction_band_eV": 0.49}, {"charges": "+1/-2", "above_valence_band_eV": 0.13, "below_conduction_band_eV": 0.44}]}}}, "formation_energy_from_the_elements_in_mid_gap": {"about": "The guest comes from its element at 0 K, and any atom that it replaces returns to its own, so no compound limits their chemical potentials. The Fermi level is in the middle of HSE06's gap, and each method has its own lowest charge there. The elements have r²SCAN's structures and magnetic orders in each method, but for weak moments and moves worth under 0.05 eV, and any change that r²SCAN found in a larger supercell is added in each. Unless it's noted otherwise, the r²SCAN and rev-vdW-DF2 values are VASP's, shifted by our DFT code's difference from it on single points in r²SCAN. The HSE06 value comes from the same code and supercells as its levels, with no dispersion forces. The rev-vdW-DF2 value comes from single points in VASP on r²SCAN's structures and spins, at each charge within 0.5 eV of the lowest in r²SCAN. HSE06's and rev-vdW-DF2's formation energies haven't been checked against measurements.", "r²SCAN+rVV10": {"program": "VASP, shifted towards our DFT code", "charge": -2, "energy_eV": 4.1}, "HSE06": {"program": "our DFT code", "charge": -2, "energy_eV": 4.22, "by_charge_with_fermi_level_at_valence_band_top_eV": {"+4": 3.52, "+1": 4.2, "−2": 4.94}}, "rev-vdW-DF2": {"program": "VASP, shifted towards our DFT code", "charge": -2, "energy_eV": 3.99}, "agreement": {"on_the_sign": "they agree", "spread_eV": 0.23, "spread_as_percent_of_the_mean_size": 6}}, "explaining_quantities": {"about": "These are for the first supercell, and the charges that came out stable, except those whose energy is only an estimate. Each functional relaxes from the last one's structure, and stops once it's predicted to gain under 8 meV more (16 in r²SCAN, after its first step), so distances may be a few hundredths of an Å off its own minimum, or still the last one's. One k-point can split bonds that should be equal, by as much as 6% for a soft centre in a narrow gap, and so a splitting of that size doesn't show a real distortion. A guest's move off its site may be false too. Orbitals are Kohn–Sham ones at the supercell's one k-point, which misses the band edges, and count from that functional's own valence-band top with no correction for the cell's charge, so they aren't transition levels. The nearest atoms needn't all be bonded.", "host_band_edges_on_r²SCAN+rVV10's_structure_with_the_mean_potentials_aligned": {"r²SCAN+rVV10": {"valence_band_top_eV": 0.0, "conduction_band_bottom_eV": 0.53}, "HSE06": {"valence_band_top_eV": -0.16, "conduction_band_bottom_eV": 0.54}}, "host_static_permittivity_in_r²SCAN_principal_values": [25.4, 127.7, 127.7], "r²SCAN+rVV10": {"moments_and_shares": "within VASP's atomic spheres", "by_charge": {"+4": {"nearest_atoms_Å": {"Te": [2.22, 2.22, 2.23], "Sb": [2.22]}, "largest_move_of_a_host_atom_Å": 0.91, "the_cell's_moment_μB": 0, "highest_filled_orbital": {"eV": -0.42, "percent_on_the_guest": 0}, "lowest_empty_orbital": {"eV": 0.38, "percent_on_the_guest": 6}}, "+1": {"nearest_atoms_Å": {"Te": [2.08, 2.11, 3.5], "Sb": [2.11]}, "largest_move_of_a_host_atom_Å": 0.52, "the_cell's_moment_μB": 1, "moment_on_the_guest_μB": 0.35, "highest_filled_orbital": {"eV": -0.14, "percent_on_the_guest": 4}, "lowest_empty_orbital": {"eV": 0.63, "percent_on_the_guest": 18}}, "0": {"is_settled": false, "nearest_atoms_Å": {"Te": [2.08], "Bi": [2.42, 2.42, 2.43]}, "largest_move_of_a_host_atom_Å": 1.02, "the_cell's_moment_μB": 2, "highest_filled_orbital": {"eV": -0.05, "percent_on_the_guest": 7}, "lowest_empty_orbital": {"eV": 0.29, "percent_on_the_guest": 5}}, "-2": {"nearest_atoms_Å": {"Te": [2.11], "Sb": [2.2], "Bi": [2.37, 2.38]}, "largest_move_of_a_host_atom_Å": 0.74, "the_cell's_moment_μB": 0, "highest_filled_orbital": {"percent_on_the_guest": 9}, "lowest_empty_orbital": {"eV": 0.94, "percent_on_the_guest": 0}}}}, "HSE06": {"moments_and_shares": "Hirshfeld's and Voronoi's, in our DFT code", "by_charge": {"+4": {"nearest_atoms_Å": {"Sb": [2.19], "Te": [2.2, 2.21, 2.21]}, "largest_move_of_a_host_atom_Å": 0.91, "the_cell's_moment_μB": 0, "highest_filled_orbital": {"eV": -0.39, "percent_on_the_guest": 0}, "lowest_empty_orbital": {"eV": 0.79, "percent_on_the_guest": 4}}, "+1": {"nearest_atoms_Å": {"Te": [2.07, 2.09, 3.52], "Sb": [2.11]}, "largest_move_of_a_host_atom_Å": 0.55, "the_cell's_moment_μB": 1, "moment_on_the_guest_μB": 0.47, "highest_filled_orbital": {"percent_on_the_guest": 17}, "lowest_empty_orbital": {"eV": 0.88}}, "-2": {"nearest_atoms_Å": {"Te": [2.1], "Sb": [2.19], "Bi": [2.34, 2.35]}, "largest_move_of_a_host_atom_Å": 0.74, "the_cell's_moment_μB": 0, "highest_filled_orbital": {"eV": -0.13, "percent_on_the_guest": 8}, "lowest_empty_orbital": {"eV": 1.22, "percent_on_the_guest": 1}}}}, "DD-RSH-CAM": {"moments_and_shares": "Hirshfeld's and Voronoi's, in our DFT code", "by_charge": {"+4": {"nearest_atoms_Å": {"Sb": [2.2], "Te": [2.21, 2.21, 2.21]}, "largest_move_of_a_host_atom_Å": 0.9, "the_cell's_moment_μB": 0, "highest_filled_orbital": {"eV": -0.43, "percent_on_the_guest": 0}, "lowest_empty_orbital": {"eV": 0.54, "percent_on_the_guest": 5}}, "+1": {"nearest_atoms_Å": {"Te": [2.07, 2.1, 3.51], "Sb": [2.11]}, "largest_move_of_a_host_atom_Å": 0.52, "the_cell's_moment_μB": 1, "moment_on_the_guest_μB": 0.48, "highest_filled_orbital": {"eV": -0.17, "percent_on_the_guest": 16}, "lowest_empty_orbital": {"eV": 0.73, "percent_on_the_guest": 21}}, "-2": {"nearest_atoms_Å": {"Te": [2.11], "Sb": [2.19], "Bi": [2.36, 2.36]}, "largest_move_of_a_host_atom_Å": 0.73, "the_cell's_moment_μB": 0, "highest_filled_orbital": {"eV": -0.16, "percent_on_the_guest": 8}, "lowest_empty_orbital": {"eV": 1.04, "percent_on_the_guest": 1}}}}}, "structure": {"host": {"relaxed_in": "r²SCAN+rVV10", "relaxed_by": "our DFT code", "cell": {"a": 8.738, "c": 31.27}, "sites": [["Bi", "18h", 0.1658, 0.8342, 0.7317], ["Sb", "6c", 0, 0, 0.3973], ["Te", "3a", 0, 0, 0], ["Te", "6c", 0, 0, 0.2124], ["Te", "9e", 0.5, 0, 0], ["Te", "18h", 0.162, 0.838, 0.5479]], "starting_structure": "an ordered model of a disordered alloy, made by putting other elements into a structure from the Materials Project or the Crystallography Open Database and relaxing it with the learned potential PET-OMat"}, "defect_in_r²SCAN+rVV10": {"supercell_vectors_Å": [[-4.369, -2.523, -10.423], [8.738, 5.045, -10.423], [0.0, -15.135, 0.0]], "the_16_nearest_atoms_from_the_guest_by_charge_Å": {"+4": [["Te", 1.85, 1.06, 0.61], ["Sb", -0.17, -0.1, -2.21], ["Te", -0.03, -2.14, 0.61], ["Te", -1.87, 1.05, 0.61], ["Bi", -0.04, 2.56, 2.89], ["Bi", 2.2, -1.31, 2.89], ["Bi", -2.42, -1.4, 2.77], ["Te", -0.01, 2.54, -3.17], ["Te", 2.2, -1.29, -3.17], ["Bi", 2.18, 3.81, -1.33], ["Bi", 4.39, -0.02, -1.33], ["Bi", -2.24, 3.78, -1.34], ["Bi", 2.15, -3.84, -1.34], ["Te", -2.58, -1.49, -3.6], ["Te", 0.0, 0.0, 4.72], ["Bi", -2.28, -3.87, -1.47]], "+1": [["Te", -1.84, 0.58, 0.78], ["Sb", 0.36, -1.26, -1.66], ["Te", 1.97, 0.41, 0.64], ["Te", 0.28, -3.47, 0.4], ["Te", 0.32, 1.53, -3.28], ["Bi", -1.89, 2.95, -1.25], ["Te", 0.3, 1.54, 3.47], ["Bi", 2.42, 2.9, -1.24], ["Te", 0.31, 4.17, 0.51], ["Bi", -4.11, -0.93, -1.18], ["Te", -1.95, -2.21, -3.26], ["Te", -1.84, -2.15, 3.37], ["Te", 2.39, -2.18, 3.35], ["Bi", 4.68, -1.02, -1.35], ["Te", 2.72, -2.35, -3.54], ["Sb", 0.28, -0.97, 5.08]], "0, not settled": [["Te", 0.04, -0.01, -2.08], ["Bi", -1.98, 1.13, 0.81], ["Bi", 1.98, 1.14, 0.81], ["Bi", -0.01, -2.29, 0.81], ["Te", 0.01, 2.56, 2.85], ["Te", 2.22, -1.29, 2.85], ["Te", -2.25, -1.3, 2.82], ["Te", -2.05, 3.72, -0.99], ["Te", 2.2, -3.66, -0.99], ["Te", -4.28, -0.07, -0.96], ["Te", 2.11, 3.73, -0.98], ["Te", -2.2, -3.68, -0.97], ["Te", 4.29, -0.06, -0.98], ["Te", -2.3, -1.33, -3.96], ["Sb", -0.06, -0.04, 4.79], ["Te", 0.05, 2.68, -3.98]], "-2": [["Te", 0.15, 0.02, -2.1], ["Sb", -1.8, 1.04, 0.72], ["Bi", 0.02, -2.25, 0.75], ["Bi", 1.98, 1.09, 0.74], ["Te", 0.05, 2.56, 2.54], ["Te", -2.21, -1.28, 2.55], ["Te", 2.32, -1.3, 2.56], ["Te", -1.99, 3.68, -1.39], ["Bi", -2.17, -1.31, -3.61], ["Te", -4.2, -0.04, -1.4], ["Te", -2.08, -3.71, -1.38], ["Bi", 0.15, 2.67, -3.63], ["Sb", 2.44, -1.3, -3.57], ["Te", 2.24, -3.66, -1.39], ["Te", 2.26, 3.74, -1.41], ["Te", 4.41, 0.01, -1.42]]}}}, "notes": {"on all the methods": ["Charges from +4 to −2 were calculated, in a supercell of 60 atoms whose images lie 11.6 Å apart. There, at one mean-value k-point, away from Γ, VASP relaxed 284 defect structures with PBEsol, and then, with r²SCAN+rVV10, the best at each charge that the defect held. A relaxation stops, often at its first step in the second functional, once it is predicted to gain under 4 meV more in the first or 8 meV in the second (16 after its first step), and that gain is counted. One that runs out of steps may have up to 50 meV left. The size correction (after Kumagai and Oba) uses a static permittivity of 25 to 128 by axis. Of the structures in PBEsol, 168 began from random places, at charges of +4, +3, +2, +1, 0, −1 and −2, and 16 of these came to no usable end. An earlier best structure at each such charge was also relaxed further in PBEsol, towards a tolerance of 0.2 meV. Where PBEsol left other forms near the best there, the lowest few were relaxed in r²SCAN+rVV10 too. Last, twelve in PBEsol began from the best structure of a nearby charge, which led to a lower state at a charge of 0. That stage, with its finds carried to nearby charges, lowered the first supercell's own state by 0.48 eV at +4, 0.40 eV at +1, 0.24 eV at 0 and 0.43 eV at −2. Since the first supercell's size can decide between close structures, three more of them, at a charge of +3, were relaxed in r²SCAN+rVV10 in a larger one too. No clearly lower state came of that.", "Only its likeliest places and some random ones were calculated, so a lower one may have been missed.", "A guest that takes a host atom's site, and leaves that atom between the others, can count as this defect too, but the search often misses such forms. The values aren't compared with those of the two as separate defects, which may cost less.", "Only the nearest neighbours are listed, so longer bonds may be left out.", "Every value leaves out spin–orbit coupling, which in r²SCAN+rVV10 narrows the host's gap by 0.46 eV (84%).", "The host was relaxed with its symmetry kept. On a coarser k-mesh that both codes took, VASP's gap with the supercell's PAW files differs from our DFT code's in HSE06 by −0.063 eV (−9.0%), and in DD-RSH-CAM by −0.051 eV (−9.0%). The conduction-band bottom is set by our DFT code's gap, so depths below it from VASP's cells would change by as much against VASP's own.", "DD-RSH-CAM's share of exact exchange comes from the electronic permittivity in r²SCAN, and wasn't made self-consistent. Fitted to the screening in the random-phase approximation on r²SCAN's bands, its inverse range is 1.16 Å⁻¹.", "Spin–orbit coupling closes the host's gap in r²SCAN, or nearly does, and may invert its bands, so that gap's change may understate how far the edges move.", "The search can still miss a lower structure. In 91 settled defects of a random sample, twelve further random starting structures at each charge that they held lowered the least energy at some Fermi level by over 0.1 eV in 11, in r²SCAN's first supercell. The median of those falls was 0.4 eV (17% of the gap), and the largest 1.9 eV. Counting unstable charges too, 27 of 424 states fell by over 0.1 eV. This record's search had one more round than was tested there, and how often that still misses a structure wasn't measured.", "At a charge of +4, +1, 0 and −2, the search's last stage replaced its earlier state, for a gain of under 0.5 eV. That earlier state could still be the lower in a larger supercell or a hybrid.", "To scale any error here, 0.1 eV is 14% of this crystal's gap in HSE06. The tests and other runs of ours that the methods' notes cite mostly used earlier builds of the programs."], "on r²SCAN+rVV10": ["Aligned by the mean electrostatic potential, HSE06's valence-band top lies 0.16 eV below r²SCAN+rVV10's, and its conduction-band bottom level with r²SCAN+rVV10's, whose gap is 0.53 eV with the supercell's settings. Unless it is said below, a deep level stays put while those edges move, so its depth changes by that edge's shift.", "With r²SCAN+rVV10, VASP also relaxed the states that are stable or nearly so in a larger supercell, of 120 atoms whose images lie 16.9 Å apart, and corrected them likewise. That changed their energies by +0.09 eV at +4, −0.04 eV at +3, −0.06 eV at +2, −0.15 eV at +1, −0.07 eV at 0, −0.05 eV at −1 and +0.01 eV at −2. In that cell they and the perfect crystal were last relaxed with four k-points in place of one, which by itself changed their energies by up to 0.08 eV. The results include those changes, while the structures and the relaxation that follows a capture are the first cell's. Any other charge takes the change of the nearest one that was repeated. Counting from the valence-band top, the first cell alone gave (+4/0) at 0.19 eV; (0/−2) at 0.21 eV.", "The level (+4/+1) takes more than one electron at once, but there the charge +3 lies 0.00 eV higher and +2 lies 0.07 eV higher, so near that a negative U isn't shown. The level (0/−2) takes more than one electron at once (negative U), and there the charge −1 lies 0.19 eV higher.", "At a charge of +1, with one unpaired electron and 52% of the atoms' spin on one C, it has 2 Te at 2.08 to 2.11 Å and 1 Sb at 2.11 Å. At a charge of +4, it has 1 Sb at 2.22 Å and 3 Te at 2.22 Å, and one Sb atom has moved 0.9 Å away from it. At a charge of 0, with two unpaired electrons and 34% of the atoms' spin on one Te, it has 1 Te at 2.08 Å and 3 Bi at 2.42 Å, and one Te atom has moved 1.0 Å away from it. At a charge of −2, it has 1 Te at 2.11 Å, 1 Sb at 2.20 Å and 2 Bi at 2.37 Å, and one Te atom has moved 0.7 Å away from it.", "At a charge of +2 it or the atoms near it can rearrange, but the best such structure that was found misses being stable by 0.07 eV where it comes nearest: it has 4 Te at 2.23 to 2.38 Å.", "At a charge of −1 the defect can capture a hole from the valence-band top, which frees 0.44 eV. The atoms then move, by 4.4 amu^½ Å in mass-weighted distance, and give 0.14 eV to phonons, so the emission peaks at 0.29 eV. Of that relaxation, 0.03 eV is the correction for the cell's size, mostly for the ions' polarisation beyond it. The motion and its forces are only those within the cell. By the forces that set off that motion, the phonons' mean energy is 27 meV. That makes the band 0.15 eV wide at half its height in the cold, and 0.21 eV at 300 K. The two states' parabolas cross 0.15 eV up, which is the classical barrier to capture without light. Any error in HSE06's gap passes into these energies. This capture is at the level (0/−1), 0.44 eV above the valence-band top and 0.26 eV below the conduction-band bottom. That isn't among the levels above, since the state at a charge of −1 misses being stable by 0.19 eV where it comes nearest. In that state, with one unpaired electron and 36% of the atoms' spin on one Te, it has 1 Te at 2.12 Å and 3 Bi at 2.38 Å, and one Te atom has moved 1.0 Å away from it. Stiff modes rule the phonons' mean energy, and far softer ones the atoms' motion, so that Huang–Rhys factor can't be trusted. In our tests of an earlier version of this method in GaN, emission peaks were 0.15 to 0.9 eV too low, or 4 to 26% of its gap.", "The spin isn't settled, since in the first supercell, with no unpaired electrons the charge of 0 lies only about 0.08 eV higher than with two. That near the valence-band top, and at so high a charge, (+4/+1) may not lie in the gap at all, given the error of the correction for the cell's size.", "The level (+4/+1) lies inside r²SCAN's own valence band, and would leave the gap if it moved with that edge to HSE06's. The level (+1/0) lies inside r²SCAN's own valence band, and would leave the gap if it moved with that edge to HSE06's.", "The chemical potentials rest on energies at 0 K in r²SCAN+rVV10, by our DFT code, of the elements, the host and any competing phases, each relaxed within its symmetry and searched for lower magnetic states in small cells. Those phases were picked from lists of known and predicted crystals by earlier calculations and learned potentials' estimates, so one may have been missed. Unmeasured cells that seem to be only the host with a little of the guest weren't counted."], "on HSE06": ["Our DFT code then relaxed the perfect cell and nine of the defect's structures in HSE06, on the same lattice but without dispersion forces. The perfect cell's atoms moved by up to 0.04 Å, which gained 0.05 eV, and the defect's structures were given the same moves beforehand. The valence-band top and the gap of 0.72 eV are HSE06's by our DFT code for the crystal's own cell, whose atoms were relaxed likewise, but on a k-mesh and with its symmetry kept. That widened the gap by 0.02 eV.", "At each structure's end our DFT code searched for a lower electronic state, with the net spin free. The atoms were held in that search, so it can miss a state that is lower only once they have moved. For the states that count it found none more than 0.03 eV lower.", "With r²SCAN+rVV10, VASP also relaxed the states that are stable or nearly so in a larger supercell, of 120 atoms whose images lie 16.9 Å apart, and corrected them likewise. That changed their energies by +0.09 eV at +4, −0.04 eV at +3, −0.06 eV at +2, −0.15 eV at +1, −0.07 eV at 0, −0.05 eV at −1 and +0.01 eV at −2. In that cell they and the perfect crystal were last relaxed with four k-points in place of one, which by itself changed their energies by up to 0.08 eV. HSE06 wasn't run in that cell, and its energies at those charges are given the same changes. Any other charge takes the change of the nearest one that was repeated.", "As the Fermi level rises through the gap, the defect's charge goes from +4 to +1, then −2. (+4/+1) lies 0.23 eV above the valence-band top and 0.49 eV below the conduction-band bottom. It takes more than one electron at once (negative U), and there the charge +3 lies 0.08 eV higher and +2 lies 0.28 eV higher. (+1/−2) lies 0.25 eV above the valence-band top and 0.47 eV below the conduction-band bottom. It takes more than one electron at once (negative U), and there the charge 0 lies 0.16 eV higher and −1 lies 0.24 eV higher by a hydrogen-like estimate.", "Counting from the valence-band top, the study from r²SCAN+rVV10's energies, in HSE06's gap of 0.70 eV on r²SCAN's structure, has (+4/+1) at 0.15 eV; (+1/0) at 0.16 eV; (0/−2) at 0.25 eV.", "At a charge of +1, with one unpaired electron and 47% of the atoms' spin on one C, it has 2 Te at 2.07 to 2.09 Å and 1 Sb at 2.11 Å. At a charge of +4, it has 1 Sb at 2.19 Å and 3 Te at 2.20 Å, and one Sb atom has moved 0.9 Å away from it. At a charge of −2, it has 1 Te at 2.10 Å, 1 Sb at 2.19 Å and 2 Bi at 2.35 Å, and one Te atom has moved 0.7 Å away from it.", "At a charge of +2 it can rearrange, but the best such structure that was found misses being stable by 0.28 eV where it comes nearest: it has 4 Te at 2.21 to 2.37 Å.", "The defect's own relaxation in HSE06 gained 0.05 eV at +4, 0.05 eV at +3, 0.04 eV at +2, 0.04 eV at +1, 0.01 eV at 0, 0.03 eV at −1 and 0.04 eV at −2.", "The following capture's numbers are only for information, and aren't settled, since one of its two states isn't counted as stable. At a charge of 0 the defect can capture a hole from the valence-band top, which frees 0.41 eV. The atoms then rearrange, by 23.7 amu^½ Å in mass-weighted distance, and give 0.30 eV to phonons, so the emission peaks at 0.11 eV. Of that relaxation, 0.03 eV is the correction for the cell's size, mostly for the ions' polarisation beyond it. The motion and its forces are only those within the cell. An atom moves by 1.5 Å or more, even to the nearest copy of the final structure. By the forces that set off that motion, the phonons' mean energy is 14 meV, and so the Huang–Rhys factor is 22. That makes the band 0.15 eV wide at half its height in the cold, and 0.30 eV at 300 K. The two states' parabolas cross 0.01 eV up, which is the classical barrier to capture without light. Any error in HSE06's gap passes into these energies. This capture is at the level (+1/0), 0.41 eV above the valence-band top and 0.31 eV below the conduction-band bottom. That isn't among the levels above, since the state at a charge of 0 misses being stable by 0.16 eV where it comes nearest. In that state, with two unpaired electrons and 35% of the atoms' spin on one Te, it has 1 Te at 2.05 Å and 3 Bi at 2.42 Å, and one Te atom has moved 1.0 Å away from it.", "That near the valence-band top, and at so high a charge, (+4/+1) may not lie in the gap at all, given the error of the correction for the cell's size."], "on DD-RSH-CAM": ["Our DFT code then relaxed the perfect cell and nine of the defect's structures in DD-RSH-CAM, on the same lattice but without dispersion forces. The perfect cell's atoms moved by up to 0.02 Å, which gained 0.01 eV, and the defect's structures were given the same moves beforehand. The valence-band top and the gap of 0.56 eV are DD-RSH-CAM's by our DFT code for the crystal's own cell, whose atoms were relaxed likewise, but on a k-mesh and with its symmetry kept. That hardly changed the gap. DD-RSH-CAM's share of exact exchange falls from 100% at short range to 4% at long range, which is the inverse of the crystal's electronic permittivity, and is half way between at 0.4 Å.", "At each structure's end our DFT code searched for a lower electronic state, with the net spin free. The atoms were held in that search, so it can miss a state that is lower only once they have moved. For the states that count it found none more than 0.03 eV lower.", "With r²SCAN+rVV10, VASP also relaxed the states that are stable or nearly so in a larger supercell, of 120 atoms whose images lie 16.9 Å apart, and corrected them likewise. That changed their energies by +0.09 eV at +4, −0.04 eV at +3, −0.06 eV at +2, −0.15 eV at +1, −0.07 eV at 0, −0.05 eV at −1 and +0.01 eV at −2. In that cell they and the perfect crystal were last relaxed with four k-points in place of one, which by itself changed their energies by up to 0.08 eV. DD-RSH-CAM wasn't run in that cell, and its energies at those charges are given the same changes. Any other charge takes the change of the nearest one that was repeated.", "As the Fermi level rises through the gap, the defect's charge goes from +4 to +1, then −2. (+4/+1) lies 0.07 eV above the valence-band top and 0.49 eV below the conduction-band bottom. It takes more than one electron at once, but there the charge +3 lies 0.04 eV higher and +2 lies 0.06 eV higher, so near that a negative U isn't shown. (+1/−2) lies 0.13 eV above the valence-band top and 0.44 eV below the conduction-band bottom. It takes more than one electron at once (negative U), and there the charge 0 lies 0.07 eV higher and −1 lies 0.12 eV higher by a hydrogen-like estimate.", "Counting from the valence-band top, the study from r²SCAN+rVV10's energies, in HSE06's gap of 0.7 eV, has (+4/+1) at 0.15 eV; (+1/0) at 0.16 eV; (0/−2) at 0.25 eV. That puts (+4/+1) 0.55 eV, (+1/0) 0.54 eV and (0/−2) 0.45 eV below HSE06's conduction-band bottom.", "At a charge of +1, with one unpaired electron and 48% of the atoms' spin on one C, it has 2 Te at 2.07 to 2.10 Å and 1 Sb at 2.11 Å. At a charge of +4, it has 1 Sb at 2.20 Å and 3 Te at 2.21 Å, and one Sb atom has moved 0.9 Å away from it. At a charge of −2, it has 1 Te at 2.11 Å, 1 Sb at 2.19 Å and 2 Bi at 2.36 Å, and one Te atom has moved 0.7 Å away from it.", "At a charge of +2 it can rearrange, but the best such structure that was found misses being stable by 0.06 eV where it comes nearest: it has 4 Te at 2.23 to 2.38 Å.", "The defect's own relaxation in DD-RSH-CAM gained 0.03 eV at +4, 0.01 eV at +3, 0.01 eV at +2, 0.02 eV at +1, 0.01 eV at 0, 0.02 eV at −1 and 0.02 eV at −2.", "The following capture's numbers are only for information, and aren't settled, since one of its two states isn't counted as stable. At a charge of +1 the defect can capture an electron from the conduction-band bottom, which frees 0.37 eV. Its luminescence isn't settled, since with the atoms held the charge of 0 didn't stay on the defect, so these numbers are only for information. The atoms then rearrange, by 23.4 amu^½ Å in mass-weighted distance, and give 0.71 eV to phonons, which is more than that, so it gives off no light. Of that relaxation, 0.02 eV is the correction for the cell's size, mostly for the ions' polarisation beyond it. The motion and its forces are only those within the cell. An atom moves by 1.5 Å or more, even to the nearest copy of the final structure. Any error in DD-RSH-CAM's gap passes into these energies. So this capture's relaxation may include a step from one well to another, which one pair of parabolas doesn't describe, and no phonon energy, Huang–Rhys factor, barrier or width is given. This capture is at the level (+1/0), 0.20 eV above the valence-band top and 0.37 eV below the conduction-band bottom. That isn't among the levels above, since the state at a charge of 0 misses being stable by 0.07 eV where it comes nearest. In that state, with two unpaired electrons and 32% of the atoms' spin on one Te, it has 1 Te at 2.07 Å and 3 Bi at 2.42 Å, and one Te atom has moved 1.0 Å away from it.", "That near the valence-band top, and at so high a charge, (+4/+1) may not lie in the gap at all, given the error of the correction for the cell's size."]}, "run_times": ["HSE06 single point, with a search for lower states, in our DFT code, 2 runs (60 to 61 atoms): 394 to 904 s each on 8 vCPUs (AMD EPYC).", "HSE06 relaxation, with a search for lower states, in our DFT code, 11 runs (60 to 61 atoms): 429 to 5,264 s each on 8 vCPUs (AMD EPYC, Intel Xeon).", "HSE06 band edges of the host in our DFT code, 2 runs (20 atoms): 40 to 101 s each on 16 vCPUs (AMD EPYC, Intel Xeon).", "HSE06 relaxation of the host's own cell in our DFT code (20 atoms): 63 s on 8 vCPUs (AMD EPYC).", "DD-RSH-CAM single point, with a search for lower states, in our DFT code, 2 runs (60 to 61 atoms): 491 to 606 s each on 8 vCPUs (AMD EPYC).", "DD-RSH-CAM relaxation, with a search for lower states, in our DFT code, 10 runs (60 to 61 atoms): 363 to 3,145 s each on 8 vCPUs (AMD EPYC, Intel Xeon).", "DD-RSH-CAM band edges of the host in our DFT code, 2 runs (20 atoms): 139 to 230 s each on 16 vCPUs (Intel Xeon).", "DD-RSH-CAM relaxation of the host's own cell in our DFT code (20 atoms): 223 s on 8 vCPUs (Intel Xeon).", "HSE06 single point of a reference in our DFT code (4 atoms): 16 s on 8 vCPUs (AMD EPYC).", "r²SCAN+rVV10 single point, with a search for lower states, in our DFT code, 5 runs (60 to 61 atoms): 71 to 227 s each on 8 vCPUs (AMD EPYC, Intel Xeon).", "r²SCAN+rVV10 single point of a reference in our DFT code (4 atoms): 4 s on 8 vCPUs (AMD EPYC).", "G₀W₀ of the host in our DFT code (20 atoms): 39 s on 16 vCPUs (AMD EPYC).", "G₀W₀ of a doped supercell in our DFT code, 2 runs (61 atoms): 148 to 150 s each on 16 vCPUs (AMD EPYC)."]}